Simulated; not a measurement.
{"formula": "ScNiP2", "space_group": "P4/nmm", "property": "relaxed structure and formation energy", "method": {"name": "r²SCAN", "program": "dft", "known_error": "On magnetic metals in our tests, it missed measured formation enthalpies by 0.08 eV per atom and volumes by 2% on average. Its competing phases and elements may have used any of our builds. Put on one zero, their energies agreed within 0.13 meV per atom in nine of ten, but about one magnetic run in fifty ended in another state."}, "notes": ["A learned potential took the relaxation's first steps, and DFT finished it. No distortion of lower symmetry was looked for, except any that an order of spins or orbitals brings, so the crystal may be unstable against one.", "The hull is built from a list of measured and predicted phases of these elements, in the same method. Most of those were relaxed by a learned potential and then loosely by DFT, which in a few left the potential's cell as it was.", "In our tests the cohesive energies of 22 transition metals missed by 0.4 eV per atom on average, and a compound carries its elements' errors in proportion.", "The states at the Fermi level are averaged over about 0.1 eV.", "A label such as P1 counts that element's sites, in the structure's order.", "The formation energy is relative to hcp Sc (ferromagnetic in r²SCAN, unlike the real metal; the moments lower that metal by about 40 meV per Sc atom), ferromagnetic fcc Ni and black P (measured enthalpies usually start from red P or else from white P, which lies higher).", "Our list of phases has no other structure of this formula, so none was compared."], "caution": "Some of these results are doubtful; see the notes after them.", "structure": {"origin_choice": 2, "cell": {"a": 3.609, "c": 8.938}, "sites": [["Sc", "2c", 0.25, 0.25, 0.2706], ["Ni", "2a", 0.75, 0.25, 0], ["P", "2b", 0.75, 0.25, 0.5], ["P", "2c", 0.25, 0.25, 0.8523]], "relaxed_in": "r²SCAN", "before_relaxation": {"source": "a calculated one from the Alexandria database", "space_group": "P4/nmm", "origin_choice": 2, "cell": {"a": 3.639, "c": 8.882}, "sites": [["Sc", "2c", 0.25, 0.25, 0.2704], ["Ni", "2a", 0.75, 0.25, 0], ["P", "2b", 0.75, 0.25, 0.5], ["P", "2c", 0.25, 0.25, 0.8497]]}}, "values": {"formation_energy_eV_per_atom": -0.996, "energy_above_hull_meV_per_atom": 102, "cohesive_energy_eV_per_atom": 4.86, "band_gap_eV": 0.0, "states_at_fermi_level_per_eV_per_atom": 0.63, "unenhanced_sommerfeld_coefficient_mJ_per_K2_per_mol_of_atoms": 1.48, "density_g_per_cm3": 4.72, "volume_Å3_per_atom": 14.56, "magnetic_order": "antiferromagnetic", "kind_of_order_is_decided_in_this_method": false, "net_moment_μB_per_formula_unit": 0.0, "dimensions_of_bonding": 3, "is_polar": false, "nearest_neighbours_Å": {"Ni–P": 2.24, "P–P": 2.55, "Sc–P": 2.73}, "neighbours": {"Sc": "8 P (4 at 2.73 and 4 at 2.78 Å), 4 Ni at 3.02 Å and 4 Sc at 3.61 Å", "Ni": "4 P at 2.24 Å, 4 Ni at 2.55 Å and 4 Sc at 3.02 Å [NiP₄ tetrahedron]", "P1": "4 P at 2.55 Å and 4 Sc at 2.73 Å", "P2": "4 Ni at 2.24 Å and 4 Sc at 2.78 Å"}, "lowest_mixture_of_other_formulas": [{"formula": "ScP", "space_group": "Fm-3m", "share_of_atoms": 0.447, "formation_energy_eV_per_atom": -1.693, "structure_is_from": "the Materials Project"}, {"formula": "Sc2Ni12P7", "space_group": "P-6", "share_of_atoms": 0.276, "formation_energy_eV_per_atom": -0.796, "structure_is_from": "the Materials Project"}, {"formula": "NiP2", "space_group": "Pnnm", "share_of_atoms": 0.276, "formation_energy_eV_per_atom": -0.436, "structure_is_by_analogy": true}], "energy_above_that_mixture_meV_per_atom": 102}, "notes_on_the_results": {"notes": ["Through its 8 P, Sc shares faces with 4 Sc, edges with 4 Sc and 4 Ni, and corners with 4 Sc and 8 Ni. Through its 4 P, Ni shares edges with 4 Sc and 4 Ni, and corners with 8 Sc and 4 Ni (Ni–P–Ni 108°).", "The NiP₂ in the mixture lies 20 meV per atom below a measured form, which is in space group C2/c (COD 1526196).", "The magnetic order is undecided, since the lowest states are too close to rank with confidence. DFT often gives a metal weak moments that the real one lacks, so this one's may not be real."]}, "run_times": {"relaxation_and_ground_state": ["The learned potential PET-OMat, first guess at the structure, which DFT may not use (8 atoms): 11 s on 4 vCPUs (AMD EPYC).", "r²SCAN single point, 11 runs: from 8 s (8 atoms, 294 k-points, light settings) to 32 s (16 atoms, 144 k-points, spin-polarised, light settings) on 4 vCPUs (AMD EPYC), summing to 3.4 min.", "r²SCAN single point, 5 runs (16 atoms, spin-polarised): from 12 s (144 k-points, light settings) to 32 s (150 k-points, light settings) on 16 vCPUs (AMD EPYC), summing to 1.7 min.", "r²SCAN relaxation, 4 runs (spin-polarised): from 14 s (8 atoms, 384 k-points, 7 steps) to 22 s (8 atoms, 384 k-points, 9 steps) on 16 vCPUs (AMD EPYC), summing to 70 s.", "r²SCAN single point with band energies (16 atoms, 392 k-points, bands at 124 k-points, spin-polarised): 23 s on 16 vCPUs (AMD EPYC).", "Together these used 67 vCPU-minutes."]}}